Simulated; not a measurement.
{"property": "capture of carriers at a defect's level", "host": "zinc-blende ZnS", "formula": "ZnS", "space_group": "F-43m", "defect": "P on a site of S", "symbol": "P_S", "level": "(+2/+1)", "series": ["Capture at the levels of P_S in zinc-blende ZnS", "Capture at the (+2/+1) level of P_S in zinc-blende ZnS, alone and with a neighbouring defect", "Capture at the (+2/+1) level of defects on a site of S in zinc-blende ZnS", "Capture at the (+2/+1) level of P on an anion's site, in several hosts"], "method": "Every value is calculated by DFT, and not measured, in our plane-wave PAW DFT code. Each is under its method's name: the screened hybrid HSE06; DD-r²SCAN, which is r²SCAN with a share of 1/ε∞ = 0.184 of unscreened exact exchange; the middle-range hybrid HISS; or plain r²SCAN, whose gap is too narrow. The cell has 216 sites, on r²SCAN's lattice, with one mean-value k-point and smooth cutoffs centred on 300 eV (HSE06 and HISS) and 360 eV (DD-r²SCAN and r²SCAN). Each charge's start came from a search of many sites, shapes and spins in r²SCAN and HSE06. HSE06 relaxed those starts. To find two states that a downhill path joins, one charge's structure is then given the other charge and relaxed. Each method relaxed both states at those spins, and followed each along the line through the minima, with closed shells kept unpolarised. Lower electronic states were searched for at both minima's structures, and not at the other points. The points take a looser SCF tolerance than the default, which moved a test's energy by under 0.2 meV. Where the carrier leaves its orbital on the defect, the difference of the two curves is extended as a straight line. Levels have Kumagai and Oba's correction (Phys. Rev. B 89, 195205), and count from that method's own band edges. The ions beyond the cell are added, as a second vibration that a point charge displaces, to the relaxation energies, Huang–Rhys factors, light, barriers and cross-sections. Cross-sections follow Alkauskas, Yan and Van de Walle (Phys. Rev. B 90, 075202), on each method's anharmonic curves. All take HSE06's electron–phonon coupling with the bands within 26 meV of the edge, uncorrected for the cell's charge, and a point charge's Sommerfeld factor at HSE06's harmonic mean mass. That analysis is by our own code. There is no spin–orbit coupling, dispersion term, vibrational entropy or narrowing of the gap by vibrations.", "lab_check": {"result": "This kind missed most of the marks that were set before it was compared with measurements. Only its levels passed. The figures are HSE06's, mostly for Si, Ge and GaN, and no gate oxide or silicon nitride was checked.", "levels": "Passed in HSE06 and DD-r²SCAN, and missed in the other two. 55 of 57 were found, and missed by 0.13 eV on average (10% of the gap), and by up to 0.67. DD-r²SCAN's missed by 0.13, HISS's by 0.18 and r²SCAN's by 0.28. Differences within a host missed by 0.14 eV, which is 90% of their mean size, though those over 0.2 eV had the right sign in 93% of pairs. The only three in oxides (Ga₂O₃ and ZnO) were all about 0.4 eV too shallow (34 to 71% of their depth). HSE06's gaps of GaN and AlN are 8% too narrow, and the other hybrids' 5 to 16% too wide. Oxides' gaps may be further off.", "relaxation_energies": "Missed. 20 were too large by 0.17 eV on average (53% of the measured mean), as an offset and not a factor, and the other hybrids' were larger still. In GaN about 0.07 eV of that comes from how the measured ones are defined. Changes within a host were good to 28%, and those over 0.1 eV had the right sign in 96% of pairs. Ten phonon energies were 37% too low, largely as they leave out the ions beyond the cell.", "light": "Missed. All 16 energies were too low, by 0.45 eV on average (17%; DD-r²SCAN's missed by 12% and HISS's by 11%) and by up to 1.3 in ZnO, though changes over 0.2 eV within a host all had the right sign. Ten widths in GaN were within 11% on average, but their order was unreliable.", "cross_sections": "Missed badly. 30 of 44 got a value. The 16 that release under three times their relaxation energy were off by a median factor of 10, and by up to 10⁵. The other 14 were off by a median factor of about 6,000, and by up to 10¹⁰ or more, nearly all too low, as were all 7 at attractive centres.", "barriers": "Missed. The cross-sections' own had a value for only 11, which missed by 0.02 eV on average, or as much as their size. Of the 16 classical barriers on the curves, 8 were under 0.1 eV, and the rest were 0.12 to 2.3 eV. So a high barrier or a small cross-section here doesn't show that the real capture is slow."}, "known_error": "A random sample, of 69 levels of 25 defects, was repeated in HSE06 in a cell about twice as large, at one k-point. In gaps over 2 eV the levels moved by 0.3% of the gap on average, the relaxation energies by 1.5% of their mean and the barriers by 5% of theirs. In narrower gaps those were 1.3%, 7% and 27%, the last mostly in a few cases. Cross-sections typically moved under twofold, but at worst by over 10⁵ (in Ge). By the later, fuller set of those repeats, about one in nine distances between the minima, and one in seven Huang–Rhys factors, moved by 10% or more. Searching 26 crossings in all coordinates changed their barriers by about 20% of their mean, and lowered 5 by over 0.1 eV. In a small cell, VASP's HSE06 repeated 172 sums of the two relaxation energies to 0.3% of their mean in the wider gaps, and to 0.5% in the narrower. In one more it ended in another electronic state, and was 55% higher. A barrier that rests on an extended curve is rough. Searching 47 defects again, with three times the random moves, found a state that was over 0.1 eV lower at 5 of their 154 stable charges (3%), all in oxides.", "definitions": "Q is the mass-weighted distance along the straight line from the higher charge's minimum (x = 0) to the lower's (x = 1). A charge's relaxation energy is its energy at the other's structure above its own minimum. Its phonon energy is from the cell's curvature along Q about that minimum, and its Huang–Rhys factor counts the phonons in its relaxation. A barrier on the curves is the least classical energy at which the two states meet, with the carrier at its band's edge. Tunnelling or a crossing off the line can make a real activation energy far lower, and a repulsive centre's field adds to it. Marcus's is (released − λ)²/4λ, for the mean relaxation energy λ, where the two are within twofold. A capture is inverted if it releases more than the final charge's relaxation energy. Light's energies are vertical ones, between the level and that band's edge. They're given where they lie in the gap and both charges keep the carrier on the defect, and don't show that it glows. A width is at half height, for a Gaussian. It takes one vibration along the line for all those in the cell, and so is narrower than they would give wherever soft and stiff ones both take part. A cross-section is for direct capture by many phonons alone, into one final structure, and is the coefficient over √(3kT/m), with the density-of-states mass. It leaves out capture through excited or hydrogen-like states, other vibrations, Auger capture and light, so a real one can be far larger. The carrier is taken to be in its band, though many oxides trap holes by themselves. A host's atom between the sites, with an empty site beside it, has sometimes just swung aside by about 1 Å, with its bonds whole. A small v is a vacancy.", "notes_with_values_in_HSE06_unless_they_name_another_method": ["Some of these results are doubtful; see the notes after them."], "band_gap_eV": {"HSE06": 3.38, "DD-r²SCAN": 3.94, "HISS": 3.92, "r²SCAN": 2.71}, "level_above_valence_band_eV": {"HSE06": 0.04, "DD-r²SCAN": 0.27, "HISS": 0.3, "r²SCAN": -0.34}, "distance_between_the_minima_u½Å": {"HSE06": 4.54, "DD-r²SCAN": 4.64, "HISS": 4.78, "r²SCAN": 3.79}, "longest_move_of_an_atom_Å": {"HSE06": 0.43, "DD-r²SCAN": 0.45, "HISS": 0.47, "r²SCAN": 0.35}, "part_of_each_relaxation_energy_from_ions_beyond_the_cell_eV": 0.08, "states": [{"charge": 2, "net_spin_μB": 1, "structure_in_HSE06": "One P lies 0.92 Å from a 4-fold site of S, with 1 S at 2.13 Å and 3 Zn at 2.39 to 2.60 Å. Of the host's other atoms, these have drawn apart: Zn–S from 2.33 to 3.77 Å.", "relaxation_is_a_rough_one_from_an_extended_curve_in": "HSE06, DD-r²SCAN and r²SCAN", "relaxation_energy_eV": {"HSE06": 0.53, "DD-r²SCAN": 0.58, "HISS": 0.65, "r²SCAN": 0.39}, "phonon_energy_meV": {"HSE06": 13, "DD-r²SCAN": 14, "HISS": 14, "r²SCAN": 11}, "Huang_Rhys_factor": {"HSE06": 35.0, "DD-r²SCAN": 38.0, "HISS": 42.0, "r²SCAN": 29.0}}, {"charge": 1, "net_spin_μB": 0, "structure_in_HSE06": "One P lies 0.82 Å from a 4-fold site of S, with 1 S at 2.22 Å and 3 Zn at 2.28 to 2.34 Å. Of the host's other atoms, these have drawn apart: Zn–S from 2.33 to 3.61 Å.", "relaxation_energy_eV": {"HSE06": 0.73, "DD-r²SCAN": 0.78, "HISS": 0.86, "r²SCAN": 0.54}, "phonon_energy_meV": {"HSE06": 18, "DD-r²SCAN": 19, "HISS": 20, "r²SCAN": 17}, "Huang_Rhys_factor": {"HSE06": 37.0, "DD-r²SCAN": 39.0, "HISS": 41.0, "r²SCAN": 28.0}}], "electron_capture": {"reaction": "P_S(+2) + e⁻ → P_S(+1)", "centre": "attractive", "energy_released_eV": {"HSE06": 3.33, "DD-r²SCAN": 3.66, "HISS": 3.62, "r²SCAN": 3.05}, "barrier_rests_on_an_extended_curve_in": "HSE06, DD-r²SCAN, HISS and r²SCAN", "barrier_on_the_curves_eV": {"HSE06": "over 2.5", "DD-r²SCAN": "over 2.5", "HISS": "over 2.5", "r²SCAN": "over 2.5"}, "Marcus's_barrier_eV": {"HSE06": "over 2.5", "DD-r²SCAN": "over 2.5", "HISS": "over 2.5", "r²SCAN": "over 2.5"}, "emitted_light_eV": {"HSE06": 2.61, "DD-r²SCAN": 2.88, "HISS": 2.77, "r²SCAN": 2.52}, "its_width_at_0_K_eV": {"HSE06": 0.27, "DD-r²SCAN": 0.28, "HISS": 0.28, "r²SCAN": 0.26}, "doubts_on_the_cross_section": "In HSE06 the capture releases over three times its relaxation energy, where one vibration gives far too little, and other routes usually take over. An attractive centre often captures much faster through its hydrogen-like states.", "direct_multiphonon_cross_section_at_300_K_cm²": {"HSE06": "under 1e-24", "DD-r²SCAN": "under 1e-24", "HISS": "under 1e-24", "r²SCAN": "under 1e-24"}, "in_HSE06": {"coupling_eV_per_u½Å": 0.015, "coupling_taken_at": "P_S(+2)", "Sommerfeld_factor_at_300_K": 17.0}}, "hole_capture": {"reaction": "P_S(+1) + h⁺ → P_S(+2)", "centre": "repulsive", "energy_released_eV": {"HSE06": 0.04, "DD-r²SCAN": 0.27, "HISS": 0.3, "r²SCAN": -0.34}, "barrier_rests_on_an_extended_curve_in": "DD-r²SCAN", "barrier_on_the_curves_eV": {"DD-r²SCAN": 0.05, "HISS": 0.06}, "Marcus's_barrier_eV": {"HSE06": 0.14, "DD-r²SCAN": 0.06, "HISS": 0.07, "r²SCAN": 0.35}, "absorbed_light_that_frees_the_carrier_eV": {"HSE06": 0.77, "DD-r²SCAN": 1.06, "HISS": 1.16, "r²SCAN": 0.19}, "direct_multiphonon_cross_section_at_300_K_cm²": {"HSE06": 2e-19, "DD-r²SCAN": 9.7e-18, "HISS": 5.6e-18, "r²SCAN": 4.5e-24}, "its_range_among_the_hybrids_in_decades": 1.7, "in_HSE06": {"coupling_eV_per_u½Å": 0.011, "coupling_taken_at": "P_S(+2)", "Sommerfeld_factor_at_300_K": 0.0049, "coefficient_at_300_K_cm³_per_s": 2.3e-12, "cross_section_cm²": {"150 K": 4.8e-22, "450 K": 1.9e-18}, "its_activation_energy_near_300_K_eV": 0.17}}, "agreement_between_methods": {"the_level_lies": {"in the gap's lower half": "HSE06, DD-r²SCAN and HISS", "outside the gap": "r²SCAN"}, "the_lower_barrier_on_the_curves_is": {"the hole's": "HSE06, DD-r²SCAN, HISS and r²SCAN"}, "the_electron's_capture_is": {"inverted": "HSE06, DD-r²SCAN, HISS and r²SCAN"}, "the_hole's_capture_is": {"not inverted": "HSE06, DD-r²SCAN, HISS and r²SCAN"}, "range_of_λ_among_the_hybrids_as_percent_of_its_mean": 18}, "atoms_in_HSE06": {"orbital_that_takes_the_carrier": "By Löwdin's projections at x = 0.5 and one k-point, which can make like atoms differ, it has 53% on P1 (mostly p), 11% on S1 (mostly p) and 5% on S2 (mostly p), and 2% on the half of the atoms that is furthest from the defect.", "bonds_and_near_distances_that_change_most_Å_from_+2_to_+1": ["Zn3–P1 2.601 → 2.281", "S1–Zn3 2.368 → 2.534", "Zn4–S1 2.491 → 2.386", "Zn5–S1 2.488 → 2.386", "S1–P1 2.133 → 2.222", "Zn2–P1 2.395 → 2.342"], "columns": "atom | place at x = 0, in Å from the defect's middle | move to x = 1, in Å | moments at x = 0 and 1, in μB | Bader charges likewise", "nearest_atoms": ["P1 | 0.00 0.00 0.00 | -0.16 -0.03 -0.03 | 0.52 0.00 | -0.09 -0.42", "S1 | -0.10 1.51 1.50 | -0.05 0.03 0.03 | 0.10 0.00 | -0.85 -0.86", "Zn1 | 1.00 0.94 -1.96 | -0.01 -0.06 0.10 | 0.03 0.00 | 0.91 0.90", "Zn2 | 0.99 -1.97 0.94 | 0.00 0.11 -0.06 | 0.03 0.00 | 0.91 0.90", "Zn3 | -2.29 0.87 0.87 | 0.01 -0.30 -0.31 | 0.09 0.00 | 0.93 0.88", "S2 | 2.47 -0.65 2.16 | 0.02 0.00 0.01 | 0.04 0.00 | -0.95 -0.97", "Zn4 | 1.07 0.58 3.50 | -0.03 0.06 -0.10 | 0.01 0.00 | 0.98 0.97", "Zn5 | 1.07 3.50 0.58 | -0.03 -0.10 0.06 | 0.01 0.00 | 0.98 0.98"]}, "curves_in_HSE06": {"columns": "x | Q in u½Å | the cell's energy in eV above its own minimum, of P_S(+2) | of P_S(+1). Brackets mark a point that the curve leaves out, as one charge's electrons are changing their state there or before it, and a dash one that wasn't obtained.", "points": ["-2.33 | -10.56 | 2.590 | (4.736)", "-1.72 | -7.82 | 1.405 | 3.443", "-1.14 | -5.20 | 0.609 | 2.346", "-0.56 | -2.54 | 0.143 | 1.384", "0.00 | 0.00 | 0.000 | 0.641", "0.25 | 1.14 | 0.028 | 0.382", "0.50 | 2.27 | 0.111 | 0.180", "0.75 | 3.41 | 0.245 | 0.048", "1.00 | 4.54 | (0.388) | 0.000", "1.43 | 6.52 | (0.634) | 0.168", "1.81 | 8.22 | – | 0.625", "2.18 | 9.92 | – | 1.415", "2.57 | 11.68 | – | 2.603"]}, "host_crystal": {"primitive_cell_Å": ["2.6951 -2.6951 0.0000", "-2.6951 0.0000 -2.6951", "2.6951 2.6951 0.0000"], "supercell_matrix": [[-3, 0, 3], [-3, 0, -3], [-3, -6, -3]], "nearest_image_Å": 16.2, "means_over_directions_in_r²SCAN": {"optical_permittivity": 5.43, "static_permittivity": 8.53, "mean_longitudinal_optical_phonon_meV": 42}, "masses_of_one_band_and_valley_in_HSE06": {"electron": {"density_of_states": 0.2, "harmonic_mean": 0.2}, "hole": {"density_of_states": 1.0, "harmonic_mean": 0.39}}}, "notes_on_the_results": {"notes_with_values_in_HSE06_unless_they_name_another_method": ["P_S(+2) is never the lowest charge (a negative U), by at least 0.03 eV: +3 and +1 are equal at 0.07 eV from the valence band's edge.", "In r²SCAN the search's lowest P_S(+1) had a net spin of 2 μB, but that method's values here are at HSE06's spin.", "In HISS the carrier changes its orbital on the defect between the minima. The curves keep to one orbital, so barriers beyond that change are less sure.", "In r²SCAN the level lies outside the gap, so one of the two charges would give up its carrier to a band."]}, "run_times": ["HSE06 relaxation and search for lower electronic states in our DFT code, 3 runs (216 atoms): 27 to 33 s each on one H100.", "HSE06 in our DFT code: both charges' relaxations, the points of both curves, and the searches for lower electronic states (216 atoms): 211 s on one H100.", "HSE06 relaxation of the perfect supercell, and band edges in the primitive cell, in our DFT code (216 atoms): 21 s on one H200.", "HSE06 electron–phonon couplings with the band edges in our DFT code (216 atoms): 171 s on one H100.", "DD-r²SCAN in our DFT code: both charges' relaxations, the points of both curves, and the searches for lower electronic states (216 atoms): 354 s on one H100.", "DD-r²SCAN relaxation of the perfect supercell, and band edges in the primitive cell, in our DFT code (216 atoms): 14 s on one H200.", "HISS in our DFT code: both charges' relaxations, the points of both curves, and the searches for lower electronic states (216 atoms): 312 s on one H100.", "HISS relaxation of the perfect supercell, and band edges in the primitive cell, in our DFT code (216 atoms): 30 s on one H200.", "r²SCAN in our DFT code: both charges' relaxations, the points of both curves, and the searches for lower electronic states (216 atoms): 1,825 s on 32 vCPUs (AMD EPYC 9755).", "r²SCAN relaxation of the perfect supercell, and band edges in the primitive cell, in our DFT code (216 atoms): 44 s on 32 vCPUs (Intel Xeon)."]}